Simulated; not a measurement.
{"formula": "MgRu2O6", "space_group": "P-31m", "property": "orbital make-up of the electronic states", "method": {"name": "r²SCAN, with Löwdin's projections of the states", "program": "our DFT code", "known_error": "In our tests on 61 crystals, our DFT code and VASP agreed within 0.05 eV on a centre and 1 point on a share nine times in ten, but another choice of orbitals often changes a share by 10 to 60% of itself, and typically moves a centre by 0.1 eV, or by 0.3 for an early metal's d and 0.7 for a metal's p."}, "notes": ["Our DFT code projects the states on free atoms' orbitals, made orthogonal by Löwdin's method, and our own script averages over energy, so counts and shares are approximate.", "A shell's centre is the mean energy of the middle 80% of its filled states, over all its element's atoms, and its marks are the means around their 10% and 90% points. Its count includes its share of the bonds, so a formally empty shell has one too.", "What a shell has below the lowest energy that is counted, as in the 2s bands of N, O and F, is left out, so its count can be short.", "Energies are from the valence-band top, and states are counted down to −12 eV. A shell may have gaps between its marks, so its centre is a mean and needn't be a level. Weight in a distant band can pull a mark far out, and the centre too.", "The shares of the highest filled and the lowest empty state are means over any states that are degenerate with them. Those within 0.3 eV can differ, since a flatter band nearby can outweigh that state.", "The rest of the states lies in shells that aren't named, such as most elements' outer s, or in no orbital, as between the atoms. Most metals' empty p shells aren't projected on, so their neighbours' counts and shares take in part of that weight.", "The remaining notes are on the crystal's structure and ground state.", "r²SCAN can choose the wrong magnetic order, or give one to a crystal that really has none."], "caution": "The crystal's structure or ground state is in some doubt; see the notes after the results.", "values": {"filled_shells": {"Ru 4d": {"electrons_per_atom": 5.5, "centre_eV": -4.42, "lower_mark_eV": -6.8, "upper_mark_eV": -0.6}, "O 2p": {"electrons_per_atom": 4.9, "centre_eV": -3.54, "lower_mark_eV": -6.4, "upper_mark_eV": -1.0}}, "shares_within_0.3_eV_of_the_valence_band_top_percent": {"O 2p": 65, "Ru 4d": 33, "the rest": 2}, "shares_within_0.3_eV_of_the_conduction_band_bottom_percent": {"Ru 4d": 67, "O 2p": 28, "the rest": 5}, "shares_of_the_highest_filled_state_percent": {"O 2p": 69, "Ru 4d": 29, "the rest": 1}, "shares_of_the_lowest_empty_state_percent": {"Ru 4d": 70, "O 2p": 24, "the rest": 7}}, "structure": {"cell": {"a": 5.033, "c": 4.483}, "sites": [["Mg", "1a", 0, 0, 0], ["Ru", "2d", "1/3", "2/3", 0.5], ["O", "6k", 0.3513, 0, 0.2651]], "relaxed_in": "r²SCAN", "starting_structure": "a guess, made by putting other elements into another crystal's structure, and relaxing or resizing it with learned potentials"}, "ground_state": {"method": "r²SCAN", "program": "our DFT code", "energy_above_hull_meV_per_atom": 50, "magnetic_order": "antiferromagnetic"}, "notes_on_the_results": {"notes": ["The remaining notes are on the crystal's structure and ground state.", "The crystal lies 50 meV per atom above another structure of this formula, one from OQMD in space group P4_2/mnm.", "Without a U, the gap in r²SCAN of a compound with moments on an open d shell can be several times too narrow.", "The ground state leaves out spin–orbit coupling, which is strong on Ru, and can change or remove the moments, and with them the order and any gap."]}, "run_times": {"this_property": ["Our DFT code, r²SCAN single point with density of states (18 atoms, 196 k-points, 1,183-point k-mesh for the density of states, spin-polarised): 17 s on 16 vCPUs (AMD EPYC)."]}}